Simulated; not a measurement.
{"formula": "CaLaPd2P2", "space_group": "P6_3/mmc", "property": "orbital make-up of the electronic states", "method": {"name": "r²SCAN, with Löwdin's projections of the states", "program": "our DFT code", "known_error": "In our tests on 61 crystals, our DFT code and VASP agreed within 0.05 eV on a centre and 1 point on a share nine times in ten, but another choice of orbitals often changes a share by 10 to 60% of itself, and typically moves a centre by 0.1 eV, or by 0.3 for an early metal's d and 0.7 for a metal's p."}, "notes": ["Our DFT code projects the states on free atoms' orbitals, made orthogonal by Löwdin's method, and our own script averages over energy, so counts and shares are approximate.", "A shell's centre is the mean energy of the middle 80% of its filled states, over all its element's atoms, and its marks are the means around their 10% and 90% points. Its count includes its share of the bonds, so a formally empty shell has one too.", "Energies are from the Fermi level, and states are counted down to −12 eV, or −17 for La 5d and P 3p. A shell may have gaps between its marks, so its centre is a mean and needn't be a level. Weight in a distant band can pull a mark far out, and the centre too.", "Densities of states are of both spins, and are converged to about 5%, except beside narrow peaks and in dips. Those at the Fermi level are averaged over about 0.1 eV, so beside a steep edge they take in its tail.", "The rest of the states lies in shells that aren't named, such as most elements' outer s, or in no orbital, as between the atoms. Most metals' empty p shells aren't projected on, so their neighbours' counts and shares take in part of that weight.", "The empty d shell of Ca is projected on for the shares, and not for the counts.", "The d shells of Ca and La are wide enough to take in part of the neighbours' states, so their weight in the filled states and at the Fermi level can be too high.", "The f shell of La is empty in the free atom, so its count is mixed in from other states, and its weight in the filled states and at the Fermi level depends much on the projection."], "values": {"filled_shells": {"La 5d": {"electrons_per_atom": 2.0, "centre_eV": null, "lower_mark_eV": null, "upper_mark_eV": -0.7}, "La 4f": {"electrons_per_atom": 0.2, "centre_eV": -1.84, "lower_mark_eV": -5.2, "upper_mark_eV": -0.4}, "Pd 4d": {"electrons_per_atom": 9.3, "centre_eV": -3.32, "lower_mark_eV": -4.9, "upper_mark_eV": -1.5}, "P 3p": {"electrons_per_atom": 4.0, "centre_eV": -2.99, "lower_mark_eV": -5.1, "upper_mark_eV": -0.7}}, "states_at_the_fermi_level_per_eV_per_atom": 0.23, "mean_states_per_eV_per_atom_in_ranges_from_the_fermi_level": {"−1.5 to 0 eV": 0.66, "−0.3 to 0 eV": 0.25, "0 to 0.3 eV": 0.23, "0 to 1.5 eV": 0.28}, "shares_at_the_fermi_level_percent": {"P 3p": 39, "Pd 4d": 28, "La 5d": 14, "Ca 3d": 8, "La 4f": 3, "the rest": 8}, "states_at_the_fermi_level_per_eV_per_atom_of_its_element": {"Ca 3d": 0.11, "La 5d": 0.19, "La 4f": 0.041, "Pd 4d": 0.2, "P 3p": 0.27}}, "structure": {"cell": {"a": 4.173, "c": 16.259}, "sites": [["Ca", "2b", 0, 0, 0.25], ["La", "2a", 0, 0, 0], ["Pd", "4f", "1/3", "2/3", 0.132], ["P", "4f", "1/3", "2/3", 0.6221]], "relaxed_in": "r²SCAN", "starting_structure": "a calculated one, made by putting other elements into a structure from the Materials Project or the Crystallography Open Database and relaxing it with the learned potential PET-OMat"}, "ground_state": {"method": "r²SCAN", "program": "our DFT code", "energy_above_hull_meV_per_atom": 0, "magnetic_order": "none"}, "notes_on_the_results": {"notes": ["Part of La 5d lies far down, among the s bands, which pull its lower mark down to −8.6 eV, and can pull its centre too, which comes out at −2.90 eV, so neither is given as a value.", "Within 1.5 eV of the Fermi level the density of states, per eV and atom and averaged over about 0.1 eV, is highest (1.09) at −0.95 eV. It stays above half of that from −1.68 to −0.43 eV, which reaches beyond those 1.5 eV. Within 1.5 eV of the Fermi level it is lowest (0.23) at +0.10 eV."]}, "run_times": {"this_property": ["Our DFT code, r²SCAN single point with density of states, 2 runs (12 atoms, 300 k-points, 1,296-point k-mesh for the density of states): 18 s each on 16 vCPUs (AMD EPYC).", "Of these, the runs added for the analysis of the shells (methods run: r²SCAN) used 4.8 vCPU-minutes.", "Of these, the runs added for the analysis of the Fermi level (methods run: r²SCAN) used 4.8 vCPU-minutes.", "A calculation may also rest on runs that weren't added for it."]}}